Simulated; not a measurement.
{"subject": "Diffusion of one Ru adatom on Co(0001) under 1.5% of biaxial compression", "series": ["Adatoms on Co(0001) under 1.5% of biaxial compression, in which the adatom changes", "Ru adatoms on Co(0001), under strain, in which the biaxial strain changes"], "substrate": "The cell has Co₆₄ and one adatom, in 9.91 × 9.91 Å at 60°, and is 22.0 Å high. It was cut from the hcp crystal (a = 2.516 Å in RPBE, and r²SCAN+rVV10's c/a of 1.626), with close-packed rows along x, and its lowest 32 atoms are held. In RPBE the slab's moments of over 0.3 μB are all parallel. The clean slab was relaxed in each semilocal method, also from one random shake, which found nothing lower by over 0.02 eV. No other reconstruction was tried, whatever the real face does.", "method": {"RPBE": "Plane-wave PAW in the DFT code, with a cutoff of 420 eV (the middle of a smooth one), 3 × 3 k-points centred on Γ, Gaussian smearing of 0.15 eV extrapolated to zero, and a dipole correction. Spin is collinear, with a free moment. Each site and saddle is converged to 0.03 eV/Å on DFT's own forces, and each saddle's DFT curvature along its path is negative or nearly zero, unless a doubt says otherwise. Forces had an SCF tolerance of 1e-6 eV an atom, which is looser than the default. Each energy had the default, and the program's search for lower electronic states. In a magnetic slab that search keeps the order of the slab's moments.", "r²SCAN+rVV10": "Converged in the same way at its own lattice constant (-2.1%), with a cutoff of 510 eV. Its points began at RPBE's, and it had no search of its own for other sites or paths.", "search": "The learned potential PET-OMat-S v1.0.0, corrected to this case's 12 RPBE points, proposed the structures. From 6 unlike places it found 2 sites and traced 2 paths between sites, and 4 exchanges with one surface atom, of which DFT followed the lowest if it came within about 0.6 eV of the hops. Every energy here is DFT's, but which sites a saddle joins, and the stability of each point in other directions, rest on that corrected potential. An exchange that DFT didn't follow can still end far below the adatom's lowest site.", "left_out": "The energies have no zero-point or thermal part, and no spin–orbit coupling. The cell is neutral, and the surface has no defects but those named."}, "known_errors": ["No measurement on a strained, capped, alloyed or partly covered metal was compared. Against 87 measured barriers on flat faces, mostly of metals, r²SCAN+rVV10's median error is 26% (0.08 eV), more often too high than too low, which misses our mark of 20%. Between cases that share an adatom or a substrate and differ by over 0.1 eV, it has the right order in 169 of 186 pairs, with a mean error of 47% of the mean difference. The measurements have errors too, and those of different laboratories sometimes differ severalfold. On the 67 that all three have, the median errors are 25% in r²SCAN+rVV10, 26% in PBEsol and 19% in RPBE.", "Against 26 measured adsorption energies of metal atoms, nearly all on metals, r²SCAN+rVV10's median error is 26% (0.53 eV; always guessing the measured median gives 15%), and it binds too strongly in 21. That misses our mark of 10%.", "A harder search from other starts, begun on another potential, was made for 24 random cases of this sort. It changed none of 31 barriers by over 0.03 eV, and 2 more had a value in only one of the searches. Rearranged structures are only met by chance, and it met one over 0.1 eV below the usual search's lowest in 1 of those cases. In one its lowest site was 1.6 eV (20%) higher.", "In 15 random cases on flat metals, two more layers with a finer k-mesh and more vacuum changed barriers by a mean of 0.01 eV (2% of their mean size) and at most 0.03 eV, and adsorption energies by a mean of 0.04 eV (1% or less of their mean size) and at most 0.14 eV. In 1 case the larger cell gave no barrier. In one more the two cells' lowest sites were unlike structures, 2.8 eV apart.", "In 11 random cases on flat metals, a wider cell changed barriers by a mean of 0.01 eV (3% of their mean size) and at most 0.07 eV, and adsorption energies by a mean of 0.04 eV (1% of their mean size) and at most 0.11 eV. In one more the two cells' lowest sites were unlike structures, 1.1 eV apart."], "meanings": "An adsorption energy is from the clean slab and the free atom, and is negative where the atom binds. A barrier for hopping is the highest saddle on the lowest route that was found from the adatom's lowest site to a copy of it, less that site's energy. A structure counts as rearranged, and not as a site, if an atom of the slab has left its place, or if the adatom lies over 2 Å below where it would touch the slab from above (by covalent radii).", "energies_eV": {"barrier for hopping, in the easiest direction": {"RPBE": 0.111, "r²SCAN+rVV10": 0.054}, "adsorption energy": {"RPBE": -4.162, "r²SCAN+rVV10": -4.892}}, "rates_per_second": {"about": "At 25, 100, 250 and 400 °C, for crossing one copy of that saddle from the site that its barrier counts from, by transition-state theory with no tunnelling or recrossing. Every method takes RPBE's prefactors, which treat the adatom alone, on a held slab, as a quantum harmonic oscillator. The prefactors haven't been checked against measurements, and an error of 0.1 eV in a barrier changes a rate 49-fold at 25 °C and 5.6-fold at 400 °C.", "hopping, in the easiest direction": {"prefactor": "2.0e12, 2.0e12, 2.0e12, 2.0e12 (from vibrations of 2.6, 2.6 and 5.7 THz at the site, and 3.4 and 5.8 THz across the saddle)", "RPBE": "2.6e10, 6.2e10, 1.7e11, 2.9e11", "r²SCAN+rVV10": "2.4e11, 3.6e11, 5.9e11, 7.7e11"}}, "routes_in_RPBE": {"barrier for hopping, in the easiest direction": "Routes of this height span the whole plane. On the corrected potential one of them has 2 moves, of 1.4 and 1.4 Å, and advances by (-2.5, 0.0) Å."}, "sites_and_saddles_in_RPBE": {"lowest site": {"place": "an hcp hollow (above an atom of the second layer)", "nearest_neighbours_A": "3 Co at 2.36", "height_over_the_clean_slab's_outermost_atom_A": 1.86, "most_displaced_atom_of_the_slab": "Co, by 0.07 Å", "adatom's_Bader_charge_e": -0.09, "adatom's_Hirshfeld_moment_muB_along_the_top_layer's": 2.08, "change_in_the_work_function_eV": -0.51, "atoms_around_the_adatom_A": "Ru 0.00 0.00 0.00; Co 0.00 1.49 -1.83; Co -1.29 -0.75 -1.83; Co 1.29 -0.75 -1.83; Co -2.47 1.42 -1.83; Co 2.47 1.42 -1.83; Co 0.00 -2.85 -1.83; Co 0.00 0.00 -3.82"}, "saddle of the hop": {"energy_over_the_lowest_site_eV": 0.111, "place": "a bridge", "nearest_neighbours_A": "2 Co at 2.31, 1 Co at 2.61", "height_over_the_clean_slab's_outermost_atom_A": 1.85, "most_displaced_atom_of_the_slab": "Co, by 0.14 Å", "adatom's_Bader_charge_e": -0.1, "adatom's_Hirshfeld_moment_muB_along_the_top_layer's": 2.1, "change_in_the_work_function_eV": -0.51, "adatom's_rough_share_of_the_motion_along_the_path": 0.92, "atoms_around_the_adatom_A": "Ru 0.00 0.00 0.00; Co 0.54 -1.23 -1.88; Co -0.79 1.08 -1.88; Co 1.71 0.99 -1.72; Co -1.95 -1.12 -1.74; Co 0.51 3.16 -1.84; Co 2.99 -1.14 -1.84; Co -3.23 1.01 -1.85; Co -0.74 -3.30 -1.85; Co -0.74 -0.43 -3.83; Co -1.99 3.17 -1.86; Co 1.75 -3.30 -1.86"}, "other site 1": {"energy_over_the_lowest_site_eV": 0.067, "place": "an fcc hollow (above no atom of the second layer)", "nearest_neighbours_A": "3 Co at 2.37", "height_over_the_clean_slab's_outermost_atom_A": 1.88, "most_displaced_atom_of_the_slab": "Co, by 0.06 Å", "adatom's_Bader_charge_e": -0.09, "adatom's_Hirshfeld_moment_muB_along_the_top_layer's": 2.13, "change_in_the_work_function_eV": -0.54, "atoms_around_the_adatom_A": "Ru 0.00 0.00 0.00; Co -1.28 0.74 -1.85; Co 0.00 -1.48 -1.85; Co 1.29 0.74 -1.85; Co -2.47 -1.43 -1.84; Co 0.00 2.86 -1.84; Co 2.48 -1.43 -1.84; Co -1.24 -0.71 -3.86; Co 0.00 1.43 -3.86; Co 1.24 -0.71 -3.86"}}, "clean_surface": {"work_function_eV": {"RPBE": 4.82, "r²SCAN+rVV10": 5.18}, "top_layer's_d_band_centre_from_the_Fermi_level_eV": {"RPBE": {"Co": -1.39}}, "largest_Hirshfeld_moment_of_an_atom_muB": {"RPBE": 1.73, "r²SCAN+rVV10": 1.85}}, "free_atom": {"moment_muB": {"RPBE": 4.0, "r²SCAN+rVV10": 4.0}}, "run_times": ["r²SCAN+rVV10 relaxation of a bulk metal in the DFT code (2 atoms): 14 s on 8 vCPUs (AMD EPYC).", "r²SCAN+rVV10 relaxation of a clean slab (64 atoms): 323 s on 16 vCPUs (AMD EPYC).", "RPBE relaxation of a bulk metal in the DFT code (2 atoms): 13 s on 8 vCPUs (AMD EPYC).", "RPBE relaxation of a clean slab, 2 runs (64 atoms): 67 to 298 s each on 16 vCPUs (Intel Xeon).", "search for sites and paths on the learned potential PET-OMat-S v1.0.0 (65 atoms): 101 s on 8 vCPUs (Intel Xeon).", "RPBE single points that steer the search in the DFT code, 3 runs (65 atoms): 72 to 221 s each on 16 vCPUs (Intel Xeon).", "search for sites and paths on the learned potential PET-OMat-S v1.0.0, corrected to the DFT points so far, 2 runs (65 atoms): 104 to 157 s each on 8 vCPUs (AMD EPYC, Intel Xeon).", "RPBE points that settle a minimum, and its search for lower states, in the DFT code, 2 runs (65 atoms): 359 to 417 s each on 16 vCPUs (Intel Xeon).", "RPBE points that settle a saddle, and its search for lower states, in the DFT code (65 atoms): 239 s on 16 vCPUs (AMD EPYC).", "RPBE single point of a clean slab, with the search for lower states, in the DFT code (64 atoms): 170 s on 16 vCPUs (AMD EPYC).", "RPBE states of a free atom in the DFT code (1 atoms): 16 s on 8 vCPUs (AMD EPYC).", "RPBE single points for the adatom's vibrations in the DFT code, 2 runs (65 atoms): 216 to 453 s each on 16 vCPUs (AMD EPYC, Intel Xeon).", "r²SCAN+rVV10 single point of a clean slab, with the search for lower states, in the DFT code (64 atoms): 349 s on 16 vCPUs (AMD EPYC).", "r²SCAN+rVV10 states of a free atom in the DFT code (1 atoms): 43 s on 8 vCPUs (AMD EPYC).", "r²SCAN+rVV10 points that settle a minimum, and its search for lower states, in the DFT code, 2 runs (65 atoms): 307 to 746 s each on 16 vCPUs (AMD EPYC, AMD EPYC 9755).", "r²SCAN+rVV10 points that settle a saddle, and its search for lower states, in the DFT code (65 atoms): 407 s on 16 vCPUs (AMD EPYC)."]}